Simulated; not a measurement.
{"formula": "GeV4Se8", "space_group": "I-4m2", "property": "magnetic ground state among collinear orders", "method": {"name": "r²SCAN", "program": "dft", "known_error": "On metals of V to Ni other than oxides and halides in our tests, it told rightly whether a magnet has a net moment or is an antiferromagnet in 82 of 96, made strong magnets' net moments 14% too large on average, and gave moments to 13 of 22 that have no magnetic order. Its competing phases and elements may have used one too. Put on one zero, their energies agreed within 0.13 meV per atom in nine of ten, but about one magnetic run in fifty ended in another state."}, "notes": ["The moments are spins alone, and a site's is that within a sphere whose radius is about 0.4 of its atom's shortest bond.", "A label such as Se2 counts that element's sites, in the structure's order.", "The polarisation is averaged over about 0.1 eV.", "Moments that are too large can reverse the polarisation's sign, as they do in iron.", "In our tests r²SCAN made most magnetic metals' net moments too large, a few by over half. A weak moment can be several times too large, and even a large one may not be real.", "Without a U, r²SCAN can turn an insulating sulfide or selenide with moments into a metal, as r²SCAN did GaV₄S₈ in our tests, though most such metals had no gap in HSE06 either."], "caution": "Some of these results are doubtful; see the notes after them.", "structure": {"cell": {"a": 7.421, "c": 10.172}, "sites": [["Ge", "2a", 0, 0, 0], ["V", "8i", 0.2261, 0, 0.3982], ["Se", "8i", 0.244, 0, 0.6343], ["Se", "8i", 0.2742, 0, 0.1343]], "relaxed_in": "r²SCAN", "starting_structure": "a calculated one from the Materials Project"}, "values": {"magnetic_order": "ferromagnetic", "kind_of_order_is_decided_in_this_method": true, "net_moment_μB_per_formula_unit": 7.65, "magnetisation_T": 0.32, "site_moments_μB": {"Ge": 0.03, "V": 1.78, "Se2": -0.07, "Se1": -0.12}, "spin_polarisation_at_fermi_level_percent": 84, "list_of_orders_from_another_structure_or_filling": [{"order": "parallel spins", "energy_meV_per_magnetic_atom": 0}, {"order": "spins opposed in none of the V–V pairs at 3.15 Å, all at 4.06 Å and half at 4.17 Å", "energy_meV_per_magnetic_atom": 16.1}, {"order": "spins opposed in none of the V–V pairs at 3.15 Å, none at 4.06 Å and all at 4.17 Å", "energy_meV_per_magnetic_atom": 17.8}, {"order": "spins opposed in half of the V–V pairs at 3.15 Å, all at 4.06 Å and half at 4.17 Å", "energy_meV_per_magnetic_atom": 101}, {"order": "spins opposed in all of the V–V pairs at 3.15 Å, none at 4.06 Å and none at 4.17 Å", "energy_meV_per_magnetic_atom": 183}]}, "ground_state": {"method": "r²SCAN", "program": "dft", "energy_above_hull_meV_per_atom": 0}, "notes_on_the_results": {"notes": ["By their coarse meshes of k-points, the list's energies can be several meV off.", "The runs in the list of orders had another structure, spin state or filling of the orbitals than the ground state, so their energies don't measure the coupling of its spins.", "The crystal's relaxation began in space group F-43m with 13 atoms in the primitive cell, and didn't keep that symmetry.", "This is the lowest state found from 21 collinear starts. The list's distances and energies, per V, are from rougher runs with fewer k-points, on one structure close to the final one. With the two compared states relaxed and with the full k-points, the best other state (spins opposed in half of the pairs at 3.15 Å, none at 4.06 Å and none at 4.17 Å) lies 44 meV per V higher. The list leaves out further states, from +198 up.", "The starting structure's symmetry leaves electrons in a partly filled degenerate level, so strains that split it were tried too, and led to this state.", "Parallel spins gain 28 meV per V on leaving the crystal's symmetry, under which the electrons share a degenerate level's orbitals equally. That comes from filling some of those orbitals rather than others, together with the distortion, and mostly from the filling if the atoms hardly move.", "It isn't a half-metal: the majority spin has a gap of 0.15 eV, but the Fermi level lies 0.25 eV above it."]}}